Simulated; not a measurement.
{"formula": "NaFe3V3O12", "space_group": "P1", "property": "electric field gradients and quadrupole couplings", "method": {"name": "r²SCAN+U (U = 2.5 eV on Fe and 1 eV on V)", "program": "dft", "known_error": "In our tests on 74 crystals, none a known magnet or with a U, 83 quadrupole couplings lay typically 10% from the measured ones, but small ones can be far off, and in four salts with nearly degenerate d orbitals Fe's Mössbauer splittings were mostly 1.6 to 3 times too large."}, "notes": ["The gradients are for atoms at rest. Vzz is the tensor's principal value of largest size. A coupling is the size of eQVzz/h, for the isotope's tabulated quadrupole moment Q (Stone, IAEA, INDC(NDS)-0833, 2021). A site's number counts its element's sites in the structure's order.", "The gradients are those of the magnetic state, whose order, uneven filling of the orbitals or slight distortion can give a site a gradient or an asymmetry that the structure's symmetry forbids. Where it makes a site's atoms differ, the largest is given. An NQR line leaves out the hyperfine field of that order, which would split it.", "The remaining notes are on the crystal's structure and ground state.", "In our tests on oxides, the gap in r²SCAN with a U missed measured ones by 0.5 eV on average, and was about as often too wide as too narrow.", "r²SCAN+U can choose the wrong magnetic order, or give one to a crystal that really has none."], "caution": "Some of these results are doubtful; see the notes after them.", "values": {"sites": {"Na1": {"Vzz_1e21_V_per_m2": -1.35, "asymmetry": 0.37, "Vzz_axis": "at 17° to its shortest bond (to O)", "isotope": "23Na", "quadrupole_coupling_size_MHz": 3.4, "highest_NQR_line_MHz": 1.74}, "Na2": {"Vzz_1e21_V_per_m2": 1.41, "asymmetry": 0.71, "Vzz_axis": "at 73° to its shortest bond (to O)", "isotope": "23Na", "quadrupole_coupling_size_MHz": 3.55, "highest_NQR_line_MHz": 1.92}, "Fe1": {"Vzz_1e21_V_per_m2": 17.2, "asymmetry": 0.18}, "Fe2": {"Vzz_1e21_V_per_m2": -6.07, "asymmetry": 0.81}, "Fe3": {"Vzz_1e21_V_per_m2": -2.36, "asymmetry": 0.65}, "Fe4": {"Vzz_1e21_V_per_m2": 18.1, "asymmetry": 0.23}, "Fe5": {"Vzz_1e21_V_per_m2": 3.81, "asymmetry": 0.54}, "Fe6": {"Vzz_1e21_V_per_m2": 1.48, "asymmetry": 0.54}, "V1": {"Vzz_1e21_V_per_m2": 2.58, "asymmetry": 0.98, "isotope": "51V", "quadrupole_coupling_size_MHz": 3.25, "highest_NQR_line_MHz": 0.624}, "V2": {"Vzz_1e21_V_per_m2": -2.22, "asymmetry": 0.88, "isotope": "51V", "quadrupole_coupling_size_MHz": 2.79, "highest_NQR_line_MHz": 0.548}, "V3": {"Vzz_1e21_V_per_m2": -2.04, "asymmetry": 0.48, "isotope": "51V", "quadrupole_coupling_size_MHz": 2.56, "highest_NQR_line_MHz": 0.536}, "V4": {"Vzz_1e21_V_per_m2": 2.12, "asymmetry": 0.8, "isotope": "51V", "quadrupole_coupling_size_MHz": 2.66, "highest_NQR_line_MHz": 0.531}, "V5": {"Vzz_1e21_V_per_m2": 1.07, "asymmetry": 0.65, "isotope": "51V", "quadrupole_coupling_size_MHz": 1.35, "highest_NQR_line_MHz": 0.276}, "V6": {"Vzz_1e21_V_per_m2": 1.78, "asymmetry": 0.68, "isotope": "51V", "quadrupole_coupling_size_MHz": 2.24, "highest_NQR_line_MHz": 0.456}, "O1": {"Vzz_1e21_V_per_m2": -3.91, "asymmetry": 0.71, "isotope": "17O", "quadrupole_coupling_size_MHz": 2.42, "highest_NQR_line_MHz": 0.672}, "O2": {"Vzz_1e21_V_per_m2": 3.19, "asymmetry": 0.85, "isotope": "17O", "quadrupole_coupling_size_MHz": 1.97, "highest_NQR_line_MHz": 0.535}, "O3": {"Vzz_1e21_V_per_m2": -4.2, "asymmetry": 0.52, "isotope": "17O", "quadrupole_coupling_size_MHz": 2.6, "highest_NQR_line_MHz": 0.745}, "O4": {"Vzz_1e21_V_per_m2": -4.91, "asymmetry": 0.42, "isotope": "17O", "quadrupole_coupling_size_MHz": 3.04, "highest_NQR_line_MHz": 0.883}, "O5": {"Vzz_1e21_V_per_m2": 4.2, "asymmetry": 0.87, "isotope": "17O", "quadrupole_coupling_size_MHz": 2.6, "highest_NQR_line_MHz": 0.702}, "O6": {"Vzz_1e21_V_per_m2": 2.35, "asymmetry": 0.87, "isotope": "17O", "quadrupole_coupling_size_MHz": 1.45, "highest_NQR_line_MHz": 0.392}, "O7": {"Vzz_1e21_V_per_m2": -2.34, "asymmetry": 0.91, "isotope": "17O", "quadrupole_coupling_size_MHz": 1.45, "highest_NQR_line_MHz": 0.388}, "O8": {"Vzz_1e21_V_per_m2": 3.76, "asymmetry": 0.46, "isotope": "17O", "quadrupole_coupling_size_MHz": 2.33, "highest_NQR_line_MHz": 0.672}, "O9": {"Vzz_1e21_V_per_m2": -0.96, "asymmetry": 0.71, "isotope": "17O", "quadrupole_coupling_size_MHz": 0.597, "highest_NQR_line_MHz": 0.166}, "O10": {"Vzz_1e21_V_per_m2": 2.9, "asymmetry": 0.57, "isotope": "17O", "quadrupole_coupling_size_MHz": 1.79, "highest_NQR_line_MHz": 0.509}, "O11": {"Vzz_1e21_V_per_m2": 3.03, "asymmetry": 0.37, "isotope": "17O", "quadrupole_coupling_size_MHz": 1.87, "highest_NQR_line_MHz": 0.548}, "O12": {"Vzz_1e21_V_per_m2": -3.61, "asymmetry": 0.83, "isotope": "17O", "quadrupole_coupling_size_MHz": 2.24, "highest_NQR_line_MHz": 0.608}, "O13": {"Vzz_1e21_V_per_m2": -5.26, "asymmetry": 0.34, "isotope": "17O", "quadrupole_coupling_size_MHz": 3.25, "highest_NQR_line_MHz": 0.956}, "O14": {"Vzz_1e21_V_per_m2": 3.11, "asymmetry": 0.48, "isotope": "17O", "quadrupole_coupling_size_MHz": 1.92, "highest_NQR_line_MHz": 0.554}, "O15": {"Vzz_1e21_V_per_m2": -3.69, "asymmetry": 0.46, "isotope": "17O", "quadrupole_coupling_size_MHz": 2.28, "highest_NQR_line_MHz": 0.66}, "O16": {"Vzz_1e21_V_per_m2": -0.92, "asymmetry": 0.71, "isotope": "17O", "quadrupole_coupling_size_MHz": 0.568, "highest_NQR_line_MHz": 0.158}, "O17": {"Vzz_1e21_V_per_m2": 2.01, "asymmetry": 0.32, "isotope": "17O", "quadrupole_coupling_size_MHz": 1.24, "highest_NQR_line_MHz": 0.366}, "O18": {"Vzz_1e21_V_per_m2": 3.69, "asymmetry": 0.43, "isotope": "17O", "quadrupole_coupling_size_MHz": 2.28, "highest_NQR_line_MHz": 0.662}, "O19": {"Vzz_1e21_V_per_m2": 3.27, "asymmetry": 0.75, "isotope": "17O", "quadrupole_coupling_size_MHz": 2.02, "highest_NQR_line_MHz": 0.559}, "O20": {"Vzz_1e21_V_per_m2": 3.95, "asymmetry": 0.57, "isotope": "17O", "quadrupole_coupling_size_MHz": 2.44, "highest_NQR_line_MHz": 0.693}, "O21": {"Vzz_1e21_V_per_m2": -4.68, "asymmetry": 0.54, "isotope": "17O", "quadrupole_coupling_size_MHz": 2.9, "highest_NQR_line_MHz": 0.827}, "O22": {"Vzz_1e21_V_per_m2": 3.43, "asymmetry": 0.88, "isotope": "17O", "quadrupole_coupling_size_MHz": 2.12, "highest_NQR_line_MHz": 0.572}, "O23": {"Vzz_1e21_V_per_m2": 3.83, "asymmetry": 0.3, "isotope": "17O", "quadrupole_coupling_size_MHz": 2.37, "highest_NQR_line_MHz": 0.699}, "O24": {"Vzz_1e21_V_per_m2": 3.45, "asymmetry": 0.28, "isotope": "17O", "quadrupole_coupling_size_MHz": 2.13, "highest_NQR_line_MHz": 0.631}}}, "structure": {"cell": {"a": 6.787, "b": 8.186, "c": 9.853, "alpha": 105.84, "beta": 104.81, "gamma": 101.88}, "sites": [["Na", "1a", -0.0124, -0.0035, -0.0015], ["Na", "1a", 0.4568, 0.9573, 0.9029], ["Fe", "1a", 0.1317, 0.5301, 0.8389], ["Fe", "1a", 0.2375, 0.2064, 0.6532], ["Fe", "1a", 0.4727, 0.2663, 0.4294], ["Fe", "1a", 0.5611, 0.6828, 0.4669], ["Fe", "1a", 0.7846, 0.743, 0.2422], ["Fe", "1a", 0.8919, 0.421, 0.0504], ["V", "1a", 0.1131, 0.7642, 0.5738], ["V", "1a", 0.2806, 0.8103, 0.1868], ["V", "1a", 0.3968, 0.3813, 0.115], ["V", "1a", 0.622, 0.5612, 0.7785], ["V", "1a", 0.7436, 0.1423, 0.7115], ["V", "1a", 0.9211, 0.1941, 0.3201], ["O", "1a", 0.0291, 0.6882, 0.1844], ["O", "1a", 0.0955, 0.6525, 0.6919], ["O", "1a", 0.1695, 0.2409, 0.4613], ["O", "1a", 0.1816, 0.4471, 0.0316], ["O", "1a", 0.2164, 0.9897, 0.685], ["O", "1a", 0.2571, 0.7883, 0.0089], ["O", "1a", 0.2806, 0.71, 0.4872], ["O", "1a", 0.3185, 0.0265, 0.2768], ["O", "1a", 0.3368, 0.1696, 0.0267], ["O", "1a", 0.3884, 0.4436, 0.7965], ["O", "1a", 0.4273, 0.4109, 0.3005], ["O", "1a", 0.5027, 0.7491, 0.2685], ["O", "1a", 0.5227, 0.1979, 0.6128], ["O", "1a", 0.5915, 0.5204, 0.5896], ["O", "1a", 0.6455, 0.4919, 0.1041], ["O", "1a", 0.6659, 0.7727, 0.8659], ["O", "1a", 0.7042, 0.9301, 0.6309], ["O", "1a", 0.7414, 0.2443, 0.4002], ["O", "1a", 0.7582, 0.1739, 0.8957], ["O", "1a", 0.839, 0.971, 0.2165], ["O", "1a", 0.8324, 0.4977, 0.8695], ["O", "1a", 0.8653, 0.7263, 0.4353], ["O", "1a", 0.9477, 0.3033, 0.2003], ["O", "1a", 0.9877, 0.2522, 0.7038]], "relaxed_in": "r²SCAN+U (U = 2.5 eV on Fe and 1 eV on V)", "starting_structure": "a measured one from the Crystallography Open Database"}, "ground_state": {"method": "r²SCAN+U", "program": "dft", "energy_above_hull_meV_per_atom": 13, "magnetic_order": "ferrimagnetic", "kind_of_order_is_decided_in_this_method": false}, "notes_on_the_results": {"notes": ["Where the asymmetry is near 1, Vzz's sign and axis say little.", "The remaining notes are on the crystal's structure and ground state.", "Started from a learned potential's guess instead, DFT relaxes the crystal into another form, with space group P1 and 12.67 Å³ per atom, which is 9 meV per atom lower, and which the energy above the hull doesn't count.", "The electrons with a U may settle in several states, and this is the lowest that a search found in this cell."]}, "run_times": {"this_property": ["r²SCAN+U single point with electric field gradients (38 atoms, 96 k-points, spin-polarised): 3.4 min on 16 vCPUs (AMD EPYC)."]}}